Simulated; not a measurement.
{"formula": "Sr3Pd3Zn", "space_group": "C2/m", "property": "plasma frequency and Fermi velocity", "method": {"name": "r²SCAN", "program": "The DFT code and BoltzTraP2 26.3.1", "known_error": "In our tests on 28 metals, its plasma frequencies missed the measured ones by 13% in the median and were mostly too high, most of all in the magnets Fe and FeSn, at 1.7 and 2.6 times the measured."}, "notes": ["BoltzTraP2 interpolated the bands from 3322 irreducible k-points. The sums over the Fermi surface are at 300 K, without spin–orbit coupling. The plasma frequency is Drude's, unscreened. All electrons are taken to have one mean free path λ, which isn't calculated. Correlations that make electrons heavier are left out."], "structure": {"cell": {"a": 11.416, "b": 4.38, "c": 15.181, "beta": 111.14}, "sites": [["Sr", "4i", 0.0269, 0, 0.3839], ["Sr", "4i", 0.1016, 0, 0.9229], ["Sr", "4i", 0.2446, 0, 0.2322], ["Pd", "4i", 0.365, 0, 0.4585], ["Pd", "4i", 0.3917, 0, 0.9206], ["Pd", "4i", 0.4467, 0, 0.7571], ["Zn", "4i", 0.2596, 0, 0.5917]], "relaxed_in": "r²SCAN", "starting_structure": "a calculated one from the Alexandria database"}, "values": {"plasma_frequency_eV": 2.76, "rms_fermi_velocity_1e5_m_per_s": 4.56, "resistivity_times_mean_free_path_1e-16_ohm_m2": 32.3, "lowest_plasma_frequency_eV": 2.49, "highest_plasma_frequency_eV": 2.99, "resistivity_times_mean_free_path_along_best_axis_1e-16_ohm_m2": 28.2, "resistivity_times_mean_free_path_along_worst_axis_1e-16_ohm_m2": 36.7}, "ground_state": {"method": "r²SCAN", "program": "dft", "energy_above_hull_meV_per_atom": 15, "magnetic_order": "none"}, "notes_on_the_results": {"notes": ["The plasma frequency is 2.99 eV at 4° from [10−1], 2.78 at 21° from [101] and 2.49 along b, with a root mean square of 2.76. On their own k-mesh, these sums have 0.35 states per eV and atom at the Fermi level.", "The resistivity times λ is 28.2 × 10⁻¹⁶ Ω m² at 4° from a, 33.1 at 4° from the normal to the ab plane and 36.7 along b, with a harmonic mean of 32.3.", "The remaining notes are on the crystal's structure and ground state.", "The crystal lies 15 meV per atom above another structure of this formula, one built by analogy with a form of Sr₃Pd₃Ag, in space group Cmcm."]}, "run_times": {"this_property": ["r²SCAN single point with band energies, 13 runs (14 atoms, 144 k-points): from 17 s (bands at 64 k-points) to 1.8 min (bands at 831 k-points) on 16 vCPUs, summing to 14 min.", "BoltzTraP2, band interpolation and Boltzmann transport, 4 runs (14 atoms): from 3 s (6 bands, 481 irreducible k-points) to 7 s (6 bands, 1,178 irreducible k-points) on 4 vCPUs (AMD EPYC), summing to 18 s.", "BoltzTraP2, band interpolation and Boltzmann transport (14 atoms, 6 bands, 3,322 irreducible k-points): 32 s on 32 vCPUs (AMD EPYC).", "Together these used 4.1 vCPU-hours."]}}